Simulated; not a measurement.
{"formula": "RbOsCl2F6", "space_group": "Pmmn", "property": "relaxed structure and formation energy", "method": {"name": "r²SCAN+rVV10", "program": "dft", "known_error": "On layered crystals in our tests, it missed measured formation enthalpies by 0.08 eV per atom and volumes by 1.9% on average; but in 131 F-rich crystals, r²SCAN+rVV10, mostly without a U, made every volume smaller than the measured one, by 6% on average. Its competing phases and elements may have used any of our builds. Put on one zero, their energies agreed within 0.13 meV per atom in nine of ten, but about one magnetic run in fifty ended in another state."}, "notes": ["A learned potential took the relaxation's first steps, and DFT finished it. No distortion of lower symmetry was looked for, except any that an order of spins or orbitals brings, so the crystal may be unstable against one.", "The values with spin–orbit coupling rest on a further run, with no atom moved and the spins started along c. All the others leave it out.", "The hull is built from a list of measured and predicted phases of these elements, in the same method. Most of those were relaxed by a learned potential and then loosely by DFT, which in a few left the potential's cell as it was.", "In our tests the cohesive energies of 22 transition metals missed by 0.4 eV per atom on average, and a compound carries its elements' errors in proportion.", "A label such as F1 counts that element's sites, in the structure's order.", "The formation energy is relative to bcc Rb, hcp Os, Cl₂ molecules and F₂ molecules.", "Our list of phases has no other structure of this formula, so none was compared.", "Without a U, the gap in r²SCAN+rVV10 of a compound with moments on an open d shell can be several times too narrow.", "With spin–orbit coupling a gap in r²SCAN+rVV10 is usually too narrow, so it needn't be nearer the real one than the gap without.", "The magnetic orders were compared without spin–orbit coupling, which is strong on Os, and can change which is lowest.", "r²SCAN+rVV10 can choose the wrong magnetic order, or give one to a crystal that really has none."], "caution": "Some of these results are doubtful; see the notes after them.", "structure": {"origin_choice": 2, "cell": {"a": 6.268, "b": 7.409, "c": 8.414}, "sites": [["Rb", "2a", 0.25, 0.25, 0.0869], ["Os", "2b", 0.25, 0.75, 0.3239], ["Cl", "4e", 0.25, 0.615, 0.7924], ["F", "4e", 0.25, 0.4956, 0.3199], ["F", "4f", 0.5348, 0.25, 0.5238], ["F", "4f", 0.5362, 0.25, 0.8398]], "relaxed_in": "r²SCAN+rVV10", "before_relaxation": {"source": "a calculated one from the Alexandria database", "space_group": "Pmmn", "origin_choice": 2, "cell": {"a": 6.529, "b": 9.286, "c": 8.368}, "sites": [["Rb", "2a", 0.25, 0.25, 0.1845], ["Os", "2b", 0.25, 0.75, 0.2244], ["Cl", "4e", 0.25, 0.6424, 0.7105], ["F", "4e", 0.25, 0.5431, 0.2233], ["F", "4f", 0.54, 0.25, 0.618], ["F", "4f", 0.5413, 0.25, 0.938]]}}, "values": {"formation_energy_eV_per_atom": -1.906, "energy_above_hull_meV_per_atom": 84, "cohesive_energy_eV_per_atom": 3.64, "band_gap_eV": 2.0, "gap_is_direct": false, "least_direct_gap_eV": 2.05, "density_g_per_cm3": 3.91, "volume_Å3_per_atom": 19.54, "magnetic_order": "antiferromagnetic", "kind_of_order_is_decided_in_this_method": true, "net_moment_μB_per_formula_unit": 0.0, "formation_energy_with_spin_orbit_eV_per_atom": -1.908, "band_gap_with_spin_orbit_eV": 1.76, "dimensions_of_bonding": 2, "is_polar": false, "nearest_neighbours_Å": {"Os–F": 1.86, "Cl–Cl": 2.0, "Rb–F": 2.68}, "neighbours": {"Rb": "4 F (2 at 2.68 and 2 at 2.75 Å) and 6 Cl (4 at 3.44 and 2 at 3.67 Å)", "Os": "6 F (2 at 1.86, 2 at 1.88 and 2 at 1.92 Å) [OsF₆ octahedron]", "Cl": "1 Cl at 2.00 Å and 3 Rb (2 at 3.44 and 1 at 3.67 Å)", "F1": "1 Os at 1.88 Å and 1 Rb at 2.68 Å", "F2": "1 Os at 1.86 Å", "F3": "1 Os at 1.92 Å and 1 Rb at 2.75 Å"}, "lowest_mixture_of_other_formulas": [{"formula": "RbOsF6", "space_group": "R-3", "share_of_atoms": 0.8, "formation_energy_eV_per_atom": -2.436, "structure_is_by_analogy": true}, {"formula": "Cl2", "space_group": "Cmce", "share_of_atoms": 0.2, "formation_energy_eV_per_atom": -0.207, "structure_is_from": "the Materials Project"}], "energy_above_that_mixture_meV_per_atom": 84}, "notes_on_the_results": {"notes": ["The crystal's relaxation moved far from the starting structure.", "The strongest bonds, judged by their lengths, form layers, and the shortest contact between those is F–F at 3.07 Å.", "The band gap is indirect, from Γ to the zone-boundary point k = (0, 0.5, 0). The least direct gap lies at the zone-boundary point k = (0, 0.5, 0). Here k is in the reciprocal axes of the conventional cell."]}, "run_times": {"relaxation_and_ground_state": ["The learned potential PET-MAD, first guess at the structure, which DFT may not use (20 atoms): 11 s on 4 vCPUs (Intel Xeon).", "r²SCAN+rVV10 single point, 5 runs (20 atoms): from 19 s (24 k-points, light settings) to 35 s (24 k-points, spin-polarised, light settings) on 4 vCPUs (Intel Xeon), summing to 2.5 min.", "r²SCAN+rVV10 single point, 12 runs (spin-polarised, light settings): from 11 s (40 atoms, 12 k-points) to 39 s (40 atoms, 30 k-points) on 16 vCPUs (Intel Xeon), summing to 3.6 min.", "r²SCAN+rVV10 relaxation, 6 runs (spin-polarised): from 9 s (20 atoms, 24 k-points, 2 steps) to 3.5 min (40 atoms, 16 k-points, 19 steps) on 16 vCPUs (Intel Xeon), summing to 6.1 min.", "r²SCAN+rVV10 single point with band energies, 4 runs (20 atoms, spin-polarised): from 13 s (16 k-points, bands at 10 k-points) to 44 s (120 k-points, bands at 13 k-points) on 16 vCPUs (Intel Xeon), summing to 2.1 min.", "r²SCAN+rVV10+SOC single point with band energies, 2 runs (20 atoms, 16 k-points): 26 s (with a search for the band edges over many further k-points) and 27 s (bands at 10 k-points) on 16 vCPUs (Intel Xeon).", "Together these used 3.6 vCPU-hours."]}}